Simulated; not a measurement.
{"formula": "PtHg", "space_group": "P4/mmm", "property": "relaxed structure and ground state", "method": {"name": "r²SCANh", "program": "dft", "in_general": "The crystal is relaxed with density functional theory in a plane-wave PAW code, using r²SCANh, a hybrid of r²SCAN with a tenth of exact exchange, with spin. DFT starts from a learned potential's guess (PET-MAD or PET-OMat) where that lies near the starting structure, and from the starting structure too where the guess goes far. A few collinear magnetic orders are tried wherever a moment survives, and the relaxation keeps the starting symmetry unless such an order lowers it. All this is at 0 K, for perfectly ordered crystals, without zero-point energy, spin–orbit coupling, a Hubbard U or long-range dispersion forces. Here r²SCAN relaxes each crystal first and searches its magnetic orders. r²SCANh then relaxes it again on a coarser k-mesh, and its energy is corrected to the usual mesh by the change that r²SCAN shows between the two. That leaves an error of about 2 meV per atom in an insulator, and up to 20 in a metal. Where both functionals give a crystal no moments and a gap of over 0.15 eV, and r²SCAN shows that the coarser mesh displaces its structure, that is corrected in the same way."}, "notes": ["r²SCANh began from r²SCAN's result, and ran on a coarser k-mesh. Its energy is corrected to the usual mesh by the change that r²SCAN shows between the two, which in a metal leaves it uncertain by 5 to 20 meV per atom."], "structure": {"cell": {"a": 2.995, "c": 3.898}, "sites": [["Pt", "1a", 0, 0, 0], ["Hg", "1d", 0.5, 0.5, 0.5]], "relaxed_in": "r²SCANh", "starting_structure": "a measured one from the Crystallography Open Database", "before_relaxation": {"space_group": "P4/mmm", "cell": {"a": 2.971, "c": 3.825}, "sites": [["Pt", "1a", 0, 0, 0], ["Hg", "1d", 0.5, 0.5, 0.5]]}}, "values": {"volume_Å3_per_atom": 17.48, "density_g_per_cm3": 18.79, "formation_energy_eV_per_atom": -0.066, "band_gap_eV": 0.0, "magnetic_order": "none"}, "measured": ["Measured at an unlisted temperature: a = 2.971 Å and c = 3.825 Å (Monatshefte für Chemie 84, 692, 1953; COD 1523215). The relaxed volume is 3.6% larger."], "notes_on_the_results": {"notes": ["Relaxed PtHg: space group P4/mmm, 2 atoms in the primitive cell, 17.48 Å³ per atom, 18.79 g/cm³", "Neighbours: Pt has 8 Hg at 2.88 Å and 4 Pt at 3.00 Å [cuboctahedron]. Hg has 8 Pt at 2.88 Å and 4 Hg at 3.00 Å [cuboctahedron].", "Formation energy: −0.066 eV per atom, from fcc Pt (space group Fm-3m, ferromagnetic in the lowest state that our search found in r²SCANh, unlike the real metal) and bcc Hg (space group Im-3m; r²SCANh puts this form 12 meV per atom lower than α-Hg).", "Magnetism: no moments. No lower state with moments came from a search in r²SCAN, or from a start with high spins in r²SCANh.", "r²SCAN had relaxed the crystal to 17.59 Å³ per atom.", "Band gap (r²SCANh): none, so it is a metal."]}, "run_times": {"this_calculation": ["r²SCAN single point, 6 runs (2 atoms): from 3 s (256 k-points, spin-polarised) to 7 s (5,808 k-points) on 4 vCPUs, summing to 28 s.", "r²SCAN relaxation, 2 runs (2 atoms): 5 s (2,592 k-points, 5 steps) and 16 s (5,808 k-points, 7 steps) on 4 vCPUs.", "r²SCANh single point, 3 runs (2 atoms, 1,372 k-points): from 56 s to 1.8 min (spin-polarised) on 16 vCPUs, summing to 4.3 min.", "r²SCANh relaxation (2 atoms, 1,372 k-points, 4 steps): 2.4 min on 16 vCPUs (Intel Xeon).", "Together these used 1.8 vCPU-hours."]}}